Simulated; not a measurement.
{"formula": "YIrSbO", "space_group": "P4/nmm", "property": "optical response and colour of a metal", "method": {"name": "r²SCAN", "program": "dft", "known_error": "In our tests on 21 metals, its reflectance near 633 nm missed the measured one by 4 percentage points in the median, but by 19 to 28 in copper, TiN and AuAl₂, and in an earlier test by 38 in VN."}, "notes": ["The spectrum is that of independent particles, without local fields or spin–orbit coupling. The free electrons' damping isn't calculated, but taken as 0.1 eV. The transitions between bands are smeared by 0.1 eV, and their lifetimes, which would smooth peaks and dips, are left out.", "A reflectance is a flat surface's at normal incidence, and the colour is that of its mirror reflection in daylight. They and ε are means over polarisations. The film is free-standing and has that mean ε, and the sunlight is AM1.5G. The sphere is far smaller than the wavelength, and a value for a range is a mean over photon energy. The dip is the lowest clear local minimum from 390 to 750 nm, and its place is only rough.", "The lowest plasmon is taken as the first energy at which ε₁ rises through zero with an ε₂ under 2, or under 5 if that zero is sharp. The strongest peak of energy loss can lie far higher. Over 8 eV ε₁ often grazes zero, so the plasmon can be many eV wide, and another zero could have counted. Its energy hasn't been tested against measurement."], "values": {"unscreened_plasma_energy_of_free_electrons_eV": 3.27, "least_unscreened_plasma_energy_over_polarisations_eV": 0.97, "polarisation_of_plasmon_and_onset": "across c", "lowest_plasmon_eV": 14.96, "interband_onset_eV": 0.71, "reflectance_percent": {"450 nm": 41, "550 nm": 42, "633 nm": 40, "650 nm": 39}, "permittivity_at_633_nm": {"ε1": 12, "ε2": 11}, "dip_in_reflectance": {"wavelength_nm": 400, "reflectance_percent": 30}, "interband_ε2": {"0.5 eV": 0.26, "0.75 eV": 1.2, "1 eV": 7.4, "1.25 eV": 8.4, "1.5 eV": 5.7, "2 eV": 11, "3 eV": 8.0, "5 eV": 9.5}, "colour_CIELAB": {"L*": 71, "a*": -4, "b*": 2, "C*": 4}, "sunlight_absorbed_by_an_opaque_piece_percent": 60, "daylight_through_a_10_nm_film_percent": 33, "width_of_hyperbolic_range_eV": 0.43, "absorption_of_a_small_sphere_in_water_um2_per_um3": {"400 to 700 nm": 13, "700 to 1350 nm": 5.7}, "mean_interband_ε2_from_800_to_2500_nm": 5.0}, "structure": {"origin_choice": 2, "cell": {"a": 4.107, "c": 8.704}, "sites": [["Y", "2c", 0.25, 0.25, 0.3844], ["Ir", "2a", 0.75, 0.25, 0], ["Sb", "2c", 0.25, 0.25, 0.8181], ["O", "2b", 0.75, 0.25, 0.5]], "relaxed_in": "r²SCAN", "starting_structure": "a guess, made by putting other elements into a known structure and scaling its cell"}, "ground_state": {"method": "r²SCAN", "program": "dft", "energy_above_hull_meV_per_atom": 154, "magnetic_order": "none"}, "notes_on_the_results": {"notes": ["The free electrons' plasma energy is 3.27 eV (3.9 across c and 1.0 along c). The plasmon is given for light polarised across c, where the crystal conducts best. That polarisation's ε₁ first rises through zero at 0.85 eV, but with an ε₂ of 6.8 that is too damped to count as a plasmon. The lowest zero that is sharp, or has little loss, is the plasmon at 14.96 eV.", "Up to 8 eV, the mean ε₂ of the transitions between bands has 5 peaks, of which the lowest in energy and the most prominent are 9.1 at 1.2 eV, 15 at 2.5 eV, 9.9 at 3.6 eV and 10 at 5.1 eV. For light polarised across c, the ε₂ of the transitions between bands first reaches 1 at 0.71 eV. A clear window, in which it stays under 1 just above the plasmon, is looked for only where the plasmon lies under 5 eV.", "At 633 nm, by axis, ε is 11 + 15i across c and 13 + 4.0i along c. Depending on the polarisation, it reflects 43% across c and 33% along c, a contrast of 10 points.", "Between 0.5 and 5 eV, a small sphere of it in water absorbs with its most prominent peak at 4.48 eV, where its cross-section for each volume is 46 μm² per μm³ and ε is 0.00 + 5.4i for the polarisation that absorbs most. The sphere's plasmon needs ε₁ near −3.5 and a small ε₂.", "From 0.33 eV to 0.76 eV the crystal is hyperbolic: ε₁ is negative for one polarisation and positive for another, and in both larger in size than ε₂. The loss matters least at 0.52 eV, where ε is −39 + 11i across c and 9.7 + 0.97i along c. Its lower end is set by the positive ε₁, and just beyond it ε is 3.0 + 3.3i along c. Its upper end is set by the negative ε₁, and just beyond it ε is −5.4 + 5.5i across c."]}, "run_times": {"this_property": ["r²SCAN single point with independent-particle optics (8 atoms, 432 k-points, 114 bands, k·p interpolation between the k-points): 70 s on 4 vCPUs (Intel Xeon)."]}}